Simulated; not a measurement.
{"formula": "AgAuZn5", "space_group": "P4/mmm", "property": "Bader charges", "method": {"name": "r²SCAN, with Bader's analysis of the density", "program": "our DFT code", "known_error": "In our tests on over 100 crystals, our DFT code's and VASP's mean charges of an element differed by 0.01 e in the median, and by about 0.3 e at most, in perchlorates, where our DFT code's match a calculation with all the electrons."}, "notes": ["Sites are numbered by element in the order of the structure's list, and are given only where an element's atoms differ by 0.05 e or more.", "A Bader charge is not an oxidation state: in a salt it's usually smaller, and in an alloy it also counts how the atoms share the space.", "Our own script averages the atoms' charges, and gives any maximum of the density on a bond between two like atoms of a non-metal or metalloid to those atoms.", "Electrons between the atoms, as in an electride, count as an atom's unless the density has a maximum there.", "The values leave out spin–orbit coupling."], "structure": {"cell": {"a": 3.878, "c": 7.504}, "sites": [["Ag", "1a", 0, 0, 0], ["Au", "1d", 0.5, 0.5, 0.5], ["Zn", "1c", 0.5, 0.5, 0], ["Zn", "4i", 0, 0.5, 0.2661]], "relaxed_in": "r²SCAN", "starting_structure": "a calculated one from the Alexandria database"}, "values": {"mean_charges_e": {"Ag": -0.46, "Au": -0.85, "Zn": 0.26}, "charges_of_unlike_sites_e": {"Zn1": 0.18, "Zn2": 0.28}, "mean_basin_volumes_Å3": {"Ag": 18.4, "Au": 23.7, "Zn": 14.1}}, "ground_state": {"method": "r²SCAN", "program": "our DFT code", "energy_above_hull_meV_per_atom": 68, "magnetic_order": "none"}, "run_times": {"this_property": ["Our DFT code, r²SCAN single point with Bader charges (7 atoms, 810 k-points): 30 s on 4 vCPUs (Intel Xeon)."]}}